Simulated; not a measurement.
{"material": "amorphous SiO₂/largely crystalline HfO₂ with an oxide layer of Eu", "family": "dipole layers between amorphous silica and largely crystalline hafnia", "design": {"dopant": "Eu", "codopant": null, "share": 50}, "added_cations_1e14_per_cm2": {"Eu": 7.26}, "method": "Learned potentials made this structure. NEP89 quenched the two films, and PET-MAD relaxed them, and then, with every mass set to 25 u, melted the middle of the stack at 5000 K, held it at 3200 K for 4.5 ps, cooled it to 1400 K in 9 ps and then to 100 K, and relaxed it. r²SCAN in VASP at 420 eV (PAW, Γ point, dipole correction) then relaxed it for up to 12 steps, towards 0.12 eV/Å. Atoms tagged 0 stayed where the potentials put them, and those tagged 2 moved as one body. A threshold shift is the vacuum step of a blank, which is the same stack with a layer of HfO₂, less this stack's. The learned potential is poor for open 4f shells, so it melted Y in place of Eu, and only the DFT relaxation tells the two apart. There Eu is trivalent, with its 4f electrons held in the core, so their levels are left out of the gap. Our DFT code has no PAW file of Eu, Gd or Yb with 4f in the core, so VASP calculated these cells. The undoped ones are our DFT code's.", "check_against_measurements": "This method missed its check: for six elements, differences between mean shifts were 0.32 V off, where 0.25 was allowed and predicting no change gives 0.44. That supports a large change's direction, and not its size. The other quantities are unchecked. No measured shift was compared for Eu.", "limits": "There is no silicon channel, gate metal or fixed charge, and the layer was put at the interface by hand. The potentials have no explicit long-range electrostatics. PET-MAD's energies favour large dipoles more than r²SCAN's do, so it probably exaggerates differences between layers. The slab's free faces can set its gap. The melt's height is fixed by an assumed volume for each oxide, which the added thickness mostly repeats.", "note": "This is one small glass. Its step scatters from glass to glass by 0.6 to 1.2 V, depending on the layer, so only the mean of many is a prediction. A state's shares are of its weight inside VASP's PAW spheres, and another division would give other shares.", "zero_of_the_shifts": "The blank only adds HfO₂ to HfO₂, which should shift nothing, yet its vacuum step lies 0.26 ± 0.05 V from that of the stack with no layer, for an unknown cause. So the zero of these shifts is unsure by about that much, and those from the blank were mostly more negative than the measured ones.", "threshold_shift_of_all_cells_V": {"mean": -0.406, "standard_error": 0.071, "cells": 128, "mean_from_the_stack_with_no_layer": -0.141}, "r2SCAN": {"vacuum_step_hafnia_less_silica_eV": -0.722, "slab_gap_eV": 4.209, "highest_filled_state_shares": {"O": 0.93, "Si": 0.0, "Hf": 0.02, "Eu": 0.05}, "lowest_empty_state_shares": {"O": 0.12, "Si": 0.0, "Hf": 0.87, "Eu": 0.01}, "threshold_shift_V": -1.054, "largest_force_left_eV_per_angstrom": 0.116, "dopants": {"Eu": {"effective_coordination_number": 5.27, "oxygen_bond_angstrom": 2.307, "share_of_its_oxygens_on_Si": 0.56, "share_of_its_oxygens_on_Hf": 0.5}}, "Si_O_Si_bridges": 37, "oxygens_on_one_Si": 22, "O_O_bonds": 0}, "structure_from_the_learned_potentials": {"cell_angstrom": [10.5, 10.5, 30.0], "elements": "O O Si O Si Si Si O O O O Si O O O O O O O Si O Si O Si O Si Si O O Si O Si O O O O O Si O O Si O Si Si O O Si O O O O Si Si O O O Si O Si O O O O O O O O Si O Si Si O O O O O Hf O O Hf Hf Hf O O Hf O O O O O Hf O O Hf Hf Hf Hf O O O O O Hf O Hf O O O Hf O O O O O O O Hf Hf Hf Hf Hf O Hf Hf O O O O O O Hf O O Hf O O O Hf O O Hf O O O Eu O O Eu Eu Eu Eu Eu O O O O O O Eu O O O Eu O", "tags": "10101110010010010110101010010010010000111011101000000100111001110110001011212111111121122221121212111121122121122222111111212111111121111221111111111111111111111111", "positions_angstrom": [[3.843, 1.373, 10.194], [4.858, 1.587, 7.848], [5.521, 5.763, 10.283], [4.294, 5.002, 6.926], [0.53, 3.308, 12.69], [4.107, 0.46, 11.545], [2.733, 3.329, 14.957], [9.667, 4.363, 6.331], [8.791, 8.791, 8.474], [1.533, 2.868, 13.852], [9.619, 6.216, 7.994], [8.195, 3.984, 6.952], [4.066, 5.277, 10.805], [8.882, 0.385, 5.38], [7.023, 5.058, 6.595], [0.202, 2.206, 11.551], [2.601, 3.229, 6.115], [7.902, 1.464, 17.924], [8.13, 2.462, 10.869], [2.325, 1.642, 6.216], [3.222, 1.997, 15.772], [7.65, 1.052, 6.225], [4.959, 9.58, 11.374], [9.894, 7.629, 8.73], [7.506, 8.946, 11.671], [5.708, 5.776, 7.183], [1.197, 8.036, 6.455], [9.344, 6.518, 12.947], [0.794, 8.129, 8.052], [0.125, 5.529, 6.9], [5.88, 7.023, 11.188], [8.999, 10.402, 8.48], [2.305, 1.253, 7.819], [0.645, 9.525, 13.317], [0.942, 1.291, 5.473], [7.701, 0.554, 7.777], [5.988, 5.991, 8.771], [3.509, 1.893, 8.726], [5.226, 5.334, 16.762], [9.0, 0.545, 12.579], [2.209, 9.334, 12.934], [0.524, 9.231, 5.602], [6.034, 8.466, 11.964], [7.818, 1.731, 16.309], [0.826, 4.776, 11.954], [8.339, 3.732, 8.548], [0.46, 9.731, 17.388], [3.242, 3.494, 8.735], [4.696, 9.592, 7.292], [5.389, 7.23, 6.522], [7.774, 2.646, 6.172], [4.857, 0.524, 6.59], [4.173, 8.086, 7.199], [8.965, 4.977, 10.756], [3.883, 7.493, 8.693], [3.593, 0.827, 5.607], [7.966, 3.884, 10.126], [2.363, 7.969, 12.029], [9.722, 5.233, 12.158], [1.544, 5.079, 7.56], [6.196, 0.616, 5.692], [2.097, 4.332, 16.06], [4.851, 1.454, 12.582], [10.375, 7.473, 10.274], [0.556, 6.672, 5.834], [9.387, 0.374, 9.984], [2.589, 0.08, 11.929], [10.387, 0.167, 5.96], [2.803, 8.039, 6.338], [2.924, 4.26, 7.33], [9.289, 1.377, 11.27], [10.269, 0.291, 7.57], [5.049, 2.822, 21.334], [8.519, 1.134, 21.8], [6.117, 4.586, 22.797], [7.351, 6.167, 15.75], [1.842, 6.332, 23.774], [5.055, 6.345, 21.386], [9.997, 2.873, 19.129], [1.626, 6.3, 19.906], [6.658, 6.204, 17.97], [6.548, 3.152, 18.413], [3.003, 0.977, 19.914], [8.496, 8.083, 21.808], [9.527, 1.083, 23.551], [6.808, 3.032, 16.212], [1.966, 9.817, 18.108], [6.115, 1.085, 22.804], [8.313, 2.833, 23.898], [3.172, 8.084, 23.735], [7.005, 6.338, 22.178], [5.713, 8.141, 13.544], [4.571, 7.83, 16.067], [1.842, 9.829, 23.777], [4.103, 8.08, 21.875], [7.006, 2.834, 22.179], [1.43, 2.842, 20.187], [8.311, 6.328, 23.894], [7.86, 6.382, 20.066], [5.724, 4.775, 19.162], [0.041, 5.629, 18.618], [2.69, 6.531, 18.184], [9.529, 4.584, 23.539], [3.048, 8.265, 20.031], [8.05, 4.343, 15.002], [3.168, 1.081, 23.725], [0.09, 2.825, 22.835], [8.1, 4.537, 18.014], [7.005, 9.835, 22.182], [8.472, 4.567, 21.808], [2.558, 6.395, 21.874], [8.311, 9.829, 23.904], [0.09, 6.331, 22.838], [0.089, 9.829, 22.847], [6.115, 8.085, 22.806], [0.802, 4.578, 24.611], [4.094, 4.593, 21.848], [4.096, 1.083, 21.855], [8.868, 8.208, 19.699], [9.169, 4.659, 19.839], [9.205, 7.262, 15.98], [2.962, 4.546, 20.058], [9.527, 8.084, 23.547], [3.25, 1.214, 17.691], [3.17, 4.585, 23.723], [0.536, 4.604, 20.774], [0.379, 8.014, 20.206], [2.574, 9.861, 21.936], [6.603, 4.539, 13.65], [0.272, 8.284, 16.75], [3.897, 8.23, 17.93], [5.07, 9.842, 21.342], [0.802, 1.084, 24.62], [8.982, 1.106, 19.756], [7.454, 0.452, 15.443], [5.551, 7.672, 18.72], [4.712, 2.44, 18.141], [1.841, 2.83, 23.772], [0.801, 8.078, 24.619], [7.797, 9.87, 20.164], [1.564, 9.806, 20.176], [0.433, 1.001, 20.527], [9.758, 5.325, 15.631], [2.587, 2.758, 21.917], [3.624, 4.524, 17.932], [8.912, 8.595, 14.605], [1.931, 2.828, 18.226], [2.44, 6.908, 10.264], [5.044, 9.718, 15.061], [9.646, 0.123, 14.61], [5.256, 6.186, 14.772], [5.084, 3.553, 12.399], [0.325, 0.482, 16.429], [6.447, 4.363, 10.597], [9.501, 3.883, 13.206], [9.15, 2.539, 15.694], [7.576, 2.758, 20.147], [9.962, 9.917, 18.72], [9.475, 8.53, 12.172], [4.408, 10.159, 17.237], [3.861, 4.16, 14.103], [3.174, 9.476, 14.203], [0.163, 3.889, 17.066], [8.29, 7.626, 17.794]]}, "structure_after_r2SCAN": {"cell_angstrom": [10.5, 10.5, 30.0], "elements": "O O Si O Si Si Si O O O O Si O O O O O O O Si O Si O Si O Si Si O O Si O Si O O O O O Si O O Si O Si Si O O Si O O O O Si Si O O O Si O Si O O O O O O O O Si O Si Si O O O O O Hf O O Hf Hf Hf O O Hf O O O O O Hf O O Hf Hf Hf Hf O O O O O Hf O Hf O O O Hf O O O O O O O Hf Hf Hf Hf Hf O Hf Hf O O O O O O Hf O O Hf O O O Hf O O Hf O O O Eu O O Eu Eu Eu Eu Eu O O O O O O Eu O O O Eu O", "tags": "10101110010010010110101010010010010000111011101000000100111001110110001011212111111121122221121212111121122121122222111111212111111121111221111111111111111111111111", "positions_angstrom": [[3.867, 1.511, 10.241], [4.858, 1.587, 7.848], [5.431, 5.747, 10.249], [4.294, 5.002, 6.926], [0.478, 3.409, 12.481], [4.005, 0.367, 11.43], [2.711, 3.417, 14.674], [9.667, 4.363, 6.331], [8.791, 8.791, 8.474], [1.508, 2.928, 13.598], [9.619, 6.216, 7.994], [8.195, 3.984, 6.952], [3.98, 5.243, 10.736], [8.882, 0.385, 5.38], [7.023, 5.058, 6.595], [0.116, 2.269, 11.397], [2.601, 3.229, 6.115], [7.878, 1.679, 17.626], [8.025, 2.504, 10.829], [2.325, 1.642, 6.216], [3.238, 2.126, 15.517], [7.65, 1.052, 6.225], [4.788, 9.52, 10.99], [9.894, 7.629, 8.73], [7.355, 9.036, 11.158], [5.708, 5.776, 7.183], [1.197, 8.036, 6.455], [9.306, 6.613, 12.865], [0.794, 8.129, 8.052], [0.125, 5.529, 6.9], [5.78, 6.962, 11.236], [8.999, 10.402, 8.48], [2.305, 1.253, 7.819], [0.519, 9.606, 13.118], [0.942, 1.291, 5.473], [7.701, 0.554, 7.777], [5.988, 5.991, 8.771], [3.509, 1.893, 8.726], [5.214, 5.583, 16.385], [8.852, 0.631, 12.509], [2.089, 9.359, 12.837], [0.524, 9.231, 5.602], [5.942, 8.558, 11.666], [7.677, 1.911, 16.021], [0.77, 4.873, 11.714], [8.339, 3.732, 8.548], [0.411, 10.153, 17.119], [3.242, 3.494, 8.735], [4.696, 9.592, 7.292], [5.389, 7.23, 6.522], [7.774, 2.646, 6.172], [4.857, 0.524, 6.59], [4.173, 8.086, 7.199], [8.816, 5.087, 10.688], [3.883, 7.493, 8.693], [3.593, 0.827, 5.607], [7.886, 3.928, 10.087], [2.338, 7.903, 12.123], [9.682, 5.365, 12.017], [1.544, 5.079, 7.56], [6.196, 0.616, 5.692], [2.045, 4.448, 15.722], [4.783, 1.156, 12.628], [10.361, 7.436, 10.265], [0.556, 6.672, 5.834], [9.366, 0.391, 9.971], [2.465, -0.015, 11.673], [10.387, 0.167, 5.96], [2.803, 8.039, 6.338], [2.924, 4.26, 7.33], [9.202, 1.438, 11.206], [10.269, 0.291, 7.57], [5.026, 3.05, 20.991], [8.5, 1.348, 21.462], [6.099, 4.809, 22.435], [7.33, 6.397, 15.417], [1.824, 6.556, 23.412], [5.04, 6.568, 21.045], [9.952, 3.105, 18.886], [1.608, 6.534, 19.569], [6.633, 6.419, 17.606], [6.507, 3.362, 18.143], [3.01, 1.138, 19.609], [8.477, 8.308, 21.454], [9.509, 1.307, 23.19], [6.682, 3.214, 15.956], [1.904, 10.01, 17.809], [6.097, 1.309, 22.442], [8.295, 3.057, 23.536], [3.153, 8.307, 23.373], [6.987, 6.562, 21.817], [5.692, 8.484, 13.276], [4.549, 8.067, 15.756], [1.824, 10.053, 23.415], [4.094, 8.302, 21.535], [6.987, 3.058, 21.817], [1.377, 3.092, 19.912], [8.293, 6.551, 23.532], [7.843, 6.61, 19.729], [5.697, 5.013, 18.798], [0.036, 5.871, 18.304], [2.642, 6.793, 17.845], [9.511, 4.807, 23.177], [3.039, 8.491, 19.702], [7.994, 4.526, 14.788], [3.149, 1.305, 23.363], [0.072, 3.049, 22.473], [8.064, 4.728, 17.678], [6.987, 10.059, 21.82], [8.454, 4.78, 21.447], [2.546, 6.632, 21.529], [8.292, 10.053, 23.542], [0.071, 6.555, 22.476], [0.071, 10.053, 22.485], [6.096, 8.309, 22.444], [0.784, 4.802, 24.249], [4.08, 4.825, 21.499], [4.093, 1.303, 21.518], [8.837, 8.438, 19.359], [9.171, 4.938, 19.479], [9.15, 7.43, 15.636], [2.926, 4.792, 19.737], [9.509, 8.307, 23.185], [3.24, 1.404, 17.481], [3.151, 4.809, 23.361], [0.51, 4.852, 20.467], [0.347, 8.243, 19.856], [2.582, 10.072, 21.606], [6.603, 4.583, 13.406], [0.023, 8.936, 16.148], [3.91, 8.443, 17.597], [5.06, 10.064, 21.004], [0.784, 1.307, 24.259], [8.955, 1.328, 19.449], [7.296, 0.605, 15.212], [5.562, 7.876, 18.38], [4.694, 2.63, 17.888], [1.823, 3.054, 23.41], [0.783, 8.302, 24.257], [7.76, 10.09, 19.832], [1.562, 10.009, 19.884], [0.426, 1.209, 20.19], [9.711, 5.482, 15.404], [2.579, 2.976, 21.574], [3.574, 4.75, 17.563], [8.652, 8.715, 14.275], [1.919, 3.01, 17.982], [2.365, 6.881, 10.276], [4.995, 10.1, 14.768], [9.619, 0.187, 14.531], [5.197, 6.45, 14.353], [5.122, 3.351, 12.27], [0.348, 1.054, 16.349], [6.345, 4.332, 10.5], [9.496, 4.002, 13.038], [8.992, 2.679, 15.34], [7.519, 2.93, 19.828], [9.885, 10.155, 18.416], [9.282, 8.666, 11.999], [4.391, 10.368, 17.024], [3.827, 4.213, 13.795], [2.987, 9.688, 14.108], [0.107, 3.82, 16.717], [8.321, 7.798, 17.462]]}, "run_times": ["melt and quench of 2 cells with the learned potential PET-MAD, 64 runs (164 atoms): 2,331 to 5,099 s each on 4 vCPUs (AMD EPYC, Intel Xeon).", "r²SCAN relaxation in VASP, 128 runs (164 atoms): 930 to 4,250 s each on 16 vCPUs (AMD EPYC, Intel Xeon).", "HSE06 single point in VASP, 4 runs (164 atoms): 1,273 to 1,551 s each on 16 vCPUs (AMD EPYC)."]}